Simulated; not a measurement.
{"material": "amorphous SiO₂/largely crystalline HfO₂ with an oxide layer of 50% Ce and 50% Y", "family": "dipole layers between amorphous silica and largely crystalline hafnia", "design": {"dopant": "Y", "codopant": "Ce", "share": 50}, "added_cations_1e14_per_cm2": {"Ce": 3.63, "Y": 3.63}, "method": "Learned potentials made this structure. NEP89 quenched the two films, and PET-MAD relaxed them, and then, with every mass set to 25 u, melted the middle of the stack at 5000 K, held it at 3200 K for 4.5 ps, cooled it to 1400 K in 9 ps and then to 100 K, and relaxed it. r²SCAN at 500 eV (PAW, Γ point, dipole correction) then relaxed it for up to 12 steps, towards 0.12 eV/Å. Atoms tagged 0 stayed where the potentials put them, and those tagged 2 moved as one body. The undoped stacks' and crystalline oxides' values were calculated beforehand in the DFT code, with the same PAW files. A threshold shift is the vacuum step of a blank, which is the same stack with a layer of HfO₂, less this stack's.", "check_against_measurements": "This method missed its check: for six elements, differences between mean shifts were 0.32 V off, where 0.25 was allowed and predicting no change gives 0.44. That supports a large change's direction, and not its size. The other quantities are unchecked. No measured shift was compared for Ce. Measured with Y alone, in other stacks: −0.14 V for 0.1 nm of its oxide, and −0.22 V for 0.7 nm (Zheng et al., IEEE Transactions on Electron Devices, 2022).", "limits": "There is no silicon channel, gate metal or fixed charge, and the layer was put at the interface by hand. The potentials have no explicit long-range electrostatics. PET-MAD's energies favour large dipoles more than r²SCAN's do, so it probably exaggerates differences between layers. The slab's free faces can set its gap. The melt's height is fixed by an assumed volume for each oxide, which the added thickness mostly repeats.", "note": "This is one small glass. Its step scatters from glass to glass by 0.6 to 1.2 V, depending on the layer, so only the mean of many is a prediction. A state's shares are as the DFT code divides it among the atoms, and another division would give other shares.", "zero_of_the_shifts": "The blank only adds HfO₂ to HfO₂, which should shift nothing, yet its vacuum step lies 0.26 ± 0.05 V from that of the stack with no layer, for an unknown cause. So the zero of these shifts is unsure by about that much, and those from the blank were mostly more negative than the measured ones.", "threshold_shift_of_all_cells_V": {"mean": -0.413, "standard_error": 0.062, "cells": 125, "mean_from_the_stack_with_no_layer": -0.145}, "r2SCAN": {"vacuum_step_hafnia_less_silica_eV": -1.972, "slab_gap_eV": 1.658, "highest_filled_state_shares": {"Si": 0.03, "O": 0.96, "Hf": 0.0, "Ce": 0.0, "Y": 0.02}, "lowest_empty_state_shares": {"Si": 0.0, "O": 0.04, "Hf": 0.0, "Ce": 0.96, "Y": 0.0}, "threshold_shift_V": 0.432, "largest_force_left_eV_per_angstrom": 0.106, "dopants": {"Ce": {"effective_coordination_number": 5.18, "oxygen_bond_angstrom": 2.244, "share_of_its_oxygens_on_Si": 0.23, "share_of_its_oxygens_on_Hf": 0.73}, "Y": {"effective_coordination_number": 5.24, "oxygen_bond_angstrom": 2.251, "share_of_its_oxygens_on_Si": 0.78, "share_of_its_oxygens_on_Hf": 0.33}}, "Si_O_Si_bridges": 40, "oxygens_on_one_Si": 16, "O_O_bonds": 0}, "structure_from_the_learned_potentials": {"cell_angstrom": [10.5, 10.5, 30.0], "elements": "Si O Si O O O O Si Si Si O Si Si O O O O O Si O O O Si Si O O Si O O Si Si O Si O O O O O Si O O Si O O O O O Si Si O O O O Si Si O O O O O O Si Si O O O O Si O Si O O O Hf Hf O Hf Hf O Hf Hf O O O O O O O O O Hf Hf Hf O O O O O O O Hf Hf Hf Hf O O O O Hf O O O Hf O O Hf O O O O O Hf O O O O O Hf O O O O Hf O Hf Hf Hf Hf O O O O O Hf O O Ce O Y Y Ce O O O Ce O Y O O Ce Y O O O O O", "tags": "1111100100001101100111010101011000010011100001010010110000011100101110112221112112112111112221111212111212121111121222121121221211121111121112211111111111111111111111", "positions_angstrom": [[6.127, 5.874, 9.645], [7.856, 7.898, 15.761], [0.359, 4.026, 10.435], [5.066, 1.787, 10.217], [7.053, 0.245, 9.824], [4.228, 0.771, 6.213], [3.615, 0.023, 8.568], [8.003, 4.285, 11.066], [8.544, 1.323, 6.329], [1.654, 8.799, 6.833], [7.317, 7.693, 6.31], [6.32, 3.353, 6.365], [4.936, 9.255, 13.057], [7.214, 3.057, 10.401], [10.498, 6.438, 8.754], [5.192, 2.037, 15.605], [9.312, 4.276, 10.105], [3.289, 8.769, 6.664], [4.272, 9.977, 7.183], [8.569, 10.065, 14.215], [8.316, 5.031, 15.136], [0.585, 2.85, 11.491], [1.027, 1.058, 6.044], [5.91, 2.93, 9.428], [3.034, 5.487, 8.23], [4.271, 5.147, 17.599], [7.544, 6.204, 6.953], [7.065, 5.621, 10.959], [8.376, 9.32, 8.193], [2.394, 7.78, 14.138], [8.961, 3.916, 14.167], [3.107, 3.1, 7.339], [0.102, 6.146, 7.175], [7.594, 2.522, 5.781], [7.888, 10.376, 5.913], [6.674, 1.169, 12.318], [9.104, 5.886, 6.646], [1.35, 9.315, 8.375], [1.706, 1.672, 11.681], [9.607, 0.089, 10.286], [9.398, 7.459, 18.203], [2.081, 4.222, 7.875], [1.308, 1.248, 7.65], [0.946, 4.78, 6.867], [2.177, 1.953, 5.266], [0.744, 5.492, 11.106], [8.712, 1.345, 7.974], [5.987, 0.616, 10.984], [7.343, 9.203, 6.913], [6.665, 4.953, 6.373], [6.36, 8.769, 13.7], [1.139, 9.95, 5.786], [4.587, 0.025, 14.005], [3.422, 6.151, 9.713], [8.544, 0.18, 9.097], [5.803, 9.532, 7.305], [6.145, 2.661, 7.844], [0.892, 7.412, 6.525], [7.179, 6.339, 8.532], [8.513, 4.254, 12.604], [1.295, 3.705, 9.186], [0.708, 6.904, 10.127], [2.012, 0.276, 8.761], [4.918, 3.121, 5.528], [3.764, 8.14, 13.288], [10.025, 1.533, 5.684], [1.917, 0.893, 10.259], [7.887, 8.549, 14.269], [5.376, 4.459, 9.355], [3.613, 2.255, 6.039], [4.884, 6.906, 9.664], [5.104, 9.79, 11.517], [2.008, 9.657, 22.885], [9.014, 7.986, 24.015], [0.275, 5.549, 22.407], [3.585, 5.794, 20.299], [8.998, 2.724, 21.836], [9.101, 7.58, 20.207], [9.024, 4.56, 22.912], [3.416, 3.879, 19.092], [7.43, 4.262, 19.153], [7.265, 6.741, 24.143], [1.353, 9.352, 18.767], [7.238, 3.618, 21.458], [5.512, 1.594, 23.589], [2.176, 6.119, 14.067], [5.216, 4.791, 14.291], [2.375, 8.284, 15.671], [2.285, 7.12, 18.3], [3.725, 3.506, 21.369], [3.755, 0.258, 23.422], [7.256, 0.258, 23.434], [5.512, 7.994, 24.008], [4.091, 0.846, 21.5], [1.503, 0.698, 15.712], [5.437, 8.499, 17.32], [8.891, 2.846, 19.766], [3.767, 9.18, 24.725], [10.387, 1.299, 18.247], [9.015, 1.59, 23.605], [0.04, 10.463, 19.762], [0.124, 3.275, 18.561], [0.973, 8.122, 17.096], [3.775, 5.553, 22.405], [3.817, 8.636, 20.21], [2.014, 1.594, 23.587], [0.228, 3.676, 21.474], [2.003, 7.087, 22.208], [4.928, 4.028, 16.022], [1.726, 4.436, 17.909], [8.779, 9.651, 19.584], [5.832, 0.241, 19.029], [1.927, 2.713, 21.836], [5.525, 4.566, 22.902], [0.193, 6.399, 16.139], [0.254, 0.256, 23.432], [5.505, 7.086, 22.203], [3.764, 6.739, 24.146], [9.164, 4.676, 18.093], [0.26, 9.176, 24.734], [9.988, 9.525, 16.688], [5.416, 9.71, 20.655], [7.254, 9.179, 24.734], [3.893, 2.514, 17.684], [2.024, 4.564, 22.904], [0.265, 6.735, 24.152], [7.756, 5.857, 20.42], [7.28, 5.55, 22.405], [0.238, 1.114, 21.514], [7.012, 0.952, 21.556], [6.628, 8.312, 19.825], [5.513, 9.659, 22.873], [5.739, 1.774, 17.758], [0.279, 6.257, 20.444], [1.256, 4.646, 15.893], [8.554, 6.15, 16.787], [5.523, 2.576, 21.771], [2.011, 7.989, 24.014], [5.594, 3.094, 19.585], [6.892, 6.036, 17.93], [0.244, 8.732, 20.881], [9.017, 7.083, 22.207], [9.008, 9.653, 22.888], [1.91, 7.726, 20.176], [1.045, 8.303, 13.411], [0.069, 4.338, 14.126], [2.971, 1.355, 14.596], [1.174, 0.623, 12.793], [10.446, 6.419, 13.081], [3.521, 4.602, 13.007], [4.79, 7.049, 18.589], [8.777, 7.743, 13.217], [1.846, 2.696, 19.766], [10.357, 7.82, 11.084], [9.873, 0.949, 16.048], [2.935, 3.691, 15.198], [6.783, 1.042, 14.384], [6.647, 3.492, 17.292], [2.951, 2.417, 12.475], [7.386, 9.224, 17.812], [10.042, 9.674, 12.216], [3.439, 5.202, 11.003], [8.589, 2.399, 14.544], [2.262, 7.284, 9.943], [0.087, 3.138, 16.483], [7.31, 0.635, 16.733]]}, "structure_after_r2SCAN": {"cell_angstrom": [10.5, 10.5, 30.0], "elements": "Si O Si O O O O Si Si Si O Si Si O O O O O Si O O O Si Si O O Si O O Si Si O Si O O O O O Si O O Si O O O O O Si Si O O O O Si Si O O O O O O Si Si O O O O Si O Si O O O Hf Hf O Hf Hf O Hf Hf O O O O O O O O O Hf Hf Hf O O O O O O O Hf Hf Hf Hf O O O O Hf O O O Hf O O Hf O O O O O Hf O O O O O Hf O O O O Hf O Hf Hf Hf Hf O O O O O Hf O O Ce O Y Y Ce O O O Ce O Y O O Ce Y O O O O O", "tags": "1111100100001101100111010101011000010011100001010010110000011100101110112221112112112111112221111212111212121111121222121121221211121111121112211111111111111111111111", "positions_angstrom": [[6.096, 5.904, 9.618], [7.678, 7.949, 15.597], [0.31, 4.041, 10.387], [4.999, 1.805, 10.122], [7.034, 0.233, 9.793], [4.228, 0.771, 6.213], [3.615, 0.023, 8.568], [7.974, 4.31, 10.96], [8.544, 1.323, 6.329], [1.654, 8.799, 6.833], [7.317, 7.693, 6.31], [6.32, 3.353, 6.365], [4.786, 9.302, 12.91], [7.167, 3.065, 10.367], [10.498, 6.438, 8.754], [5.013, 2.096, 15.433], [9.276, 4.292, 9.991], [3.289, 8.769, 6.664], [4.272, 9.977, 7.183], [8.416, 10.119, 14.093], [8.241, 5.081, 14.936], [0.482, 2.844, 11.434], [1.027, 1.058, 6.044], [5.866, 2.963, 9.396], [3.034, 5.487, 8.23], [4.052, 5.183, 17.418], [7.544, 6.204, 6.953], [7.031, 5.641, 10.928], [8.376, 9.32, 8.193], [2.292, 7.815, 14.036], [8.9, 3.926, 14.028], [3.107, 3.1, 7.339], [0.102, 6.146, 7.175], [7.594, 2.522, 5.781], [7.888, 10.376, 5.913], [6.527, 1.19, 12.208], [9.104, 5.886, 6.646], [1.35, 9.315, 8.375], [1.598, 1.674, 11.654], [9.608, 0.13, 10.273], [9.217, 7.513, 17.988], [2.081, 4.222, 7.875], [1.308, 1.248, 7.65], [0.946, 4.78, 6.867], [2.177, 1.953, 5.266], [0.701, 5.487, 11.103], [8.712, 1.345, 7.974], [5.891, 0.612, 10.864], [7.343, 9.203, 6.913], [6.665, 4.953, 6.373], [6.212, 8.835, 13.561], [1.139, 9.95, 5.786], [4.419, 0.074, 13.851], [3.405, 6.182, 9.681], [8.544, 0.18, 9.097], [5.803, 9.532, 7.305], [6.145, 2.661, 7.844], [0.892, 7.412, 6.525], [7.179, 6.339, 8.532], [8.513, 4.275, 12.476], [1.302, 3.707, 9.188], [0.69, 6.904, 10.125], [2.012, 0.276, 8.761], [4.918, 3.121, 5.528], [3.633, 8.171, 13.151], [10.025, 1.533, 5.684], [1.885, 0.871, 10.268], [7.732, 8.607, 14.114], [5.349, 4.492, 9.31], [3.613, 2.255, 6.039], [4.86, 6.943, 9.642], [4.977, 9.805, 11.369], [1.741, 9.701, 22.642], [8.747, 8.03, 23.772], [0.008, 5.593, 22.163], [3.358, 5.828, 20.068], [8.743, 2.775, 21.605], [8.852, 7.624, 19.974], [8.757, 4.604, 22.669], [3.171, 3.901, 18.874], [7.214, 4.314, 18.925], [6.998, 6.785, 23.9], [1.162, 9.423, 18.565], [6.98, 3.654, 21.239], [5.245, 1.638, 23.346], [2.073, 6.16, 13.997], [5.086, 4.874, 14.156], [2.298, 8.343, 15.56], [2.044, 7.151, 18.099], [3.461, 3.546, 21.129], [3.488, 0.302, 23.179], [6.989, 0.302, 23.19], [5.245, 8.038, 23.765], [3.813, 0.886, 21.257], [1.365, 0.7, 15.641], [5.225, 8.504, 17.1], [8.632, 2.892, 19.541], [3.5, 9.224, 24.482], [10.072, 1.341, 18.042], [8.748, 1.634, 23.362], [-0.192, 10.499, 19.535], [-0.107, 3.313, 18.363], [0.798, 8.192, 16.886], [3.508, 5.597, 22.162], [3.584, 8.666, 19.993], [1.747, 1.638, 23.344], [-0.029, 3.723, 21.218], [1.736, 7.131, 21.965], [4.783, 4.102, 15.863], [1.502, 4.507, 17.763], [8.545, 9.693, 19.342], [5.55, 0.251, 18.781], [1.663, 2.751, 21.6], [5.258, 4.61, 22.659], [0.029, 6.47, 15.902], [-0.013, 0.3, 23.189], [5.238, 7.13, 21.959], [3.497, 6.783, 23.902], [8.96, 4.725, 17.889], [-0.007, 9.22, 24.49], [9.789, 9.55, 16.484], [5.17, 9.766, 20.435], [6.987, 9.223, 24.49], [3.665, 2.54, 17.476], [1.757, 4.608, 22.66], [-0.002, 6.779, 23.909], [7.474, 5.916, 20.183], [7.013, 5.594, 22.162], [-0.031, 1.156, 21.276], [6.722, 0.963, 21.305], [6.395, 8.369, 19.604], [5.246, 9.703, 22.63], [5.518, 1.82, 17.573], [0.016, 6.296, 20.214], [1.133, 4.714, 15.746], [8.392, 6.201, 16.586], [5.258, 2.63, 21.535], [1.744, 8.033, 23.77], [5.371, 3.111, 19.368], [6.695, 6.086, 17.678], [-0.011, 8.781, 20.656], [8.75, 7.127, 21.964], [8.741, 9.697, 22.644], [1.665, 7.787, 19.953], [0.921, 8.334, 13.359], [0.009, 4.324, 14.005], [2.838, 1.404, 14.549], [1.038, 0.667, 12.794], [10.295, 6.454, 13.04], [3.381, 4.622, 12.904], [4.572, 7.088, 18.406], [8.638, 7.807, 13.077], [1.602, 2.683, 19.536], [10.308, 7.814, 11.054], [9.72, 0.988, 15.847], [2.802, 3.735, 15.07], [6.614, 1.088, 14.244], [6.464, 3.533, 17.1], [2.849, 2.415, 12.439], [7.168, 9.269, 17.589], [9.956, 9.672, 12.161], [3.412, 5.2, 10.935], [8.46, 2.428, 14.405], [2.239, 7.298, 9.95], [-0.046, 3.173, 16.308], [7.103, 0.685, 16.558]]}, "run_times": ["melt and quench of 2 cells with the learned potential PET-MAD, 64 runs (166 atoms): 2,122 to 6,489 s each on 4 vCPUs (AMD EPYC, Intel Xeon).", "r²SCAN relaxation, 128 runs (166 atoms): 437 to 18,633 s each on 16 vCPUs (AMD EPYC, Intel Xeon).", "HSE06 single point, 4 runs (166 atoms): 492 to 839 s each on 16 vCPUs (AMD EPYC)."]}